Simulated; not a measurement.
{"series": "Core levels of the products of the adsorption of SiHMe3 on bare oxides", "what_changes": "the oxide", "about": "These values are gathered from the members' own records, and the series may have further members that aren't given here. A pair of members is compared in the methods that have both. The methods disagree on it if two put it in opposite orders, each by more than any stated margin, and it's otherwise too close to tell if one is within that margin. Signs are counted likewise. A percentage is null where the mean size is within the margin. Agreement between methods doesn't show that they're right.", "quantities": [{"quantity": "Si 2p3/2 binding energy from the clean face's vacuum level, in eV", "methods_and_checks": ["Plane-wave PAW DFT in VASP 6.6.1, as the difference of total energies with and without a core hole, corrected on a surface for the hole's periodic images. Each functional takes the same structure, which r²SCAN+rVV10 in our DFT code relaxed, mostly from a learned potential's proposal. Each element's binding energies are tied to one measured line, so the functionals' agreement on their size shows little, and it's their changes between members that test them. The runs have a frozen core, and on our test molecules r²SCAN's 2p shifts of Al, Si, P and S were on average 6 to 7% larger than all-electron PySCF's, by up to 0.6 eV, and some metals' were off by as large a share or more. A small shift whose initial- and final-state parts nearly cancel can be off by a larger one. A member with unlike atoms of an element gives the sort that its note names. Unless the quantity names an element, that atom can be of another element from one member to the next, as the one that binds comes first. Outside metals each face has its own zero, its vacuum level, so a change of binding energy between faces includes that of their potentials, and spectra wouldn't show it as it stands. Members can differ in their site and coverage, and their own records have the known errors."], "members": [{"member": "bare α-Al₂O₃(0001)", "note": "2p3/2 of Si in C2H7Si, bonded to H and 2 C, and to O of the surface; its sort is unchecked against measurements", "r²SCAN": 106.84, "HSE06": 106.88, "PBEsol": 106.75}, {"member": "bare Cu₂O(111)", "note": "2p3/2 of Si in C3H9Si, bonded to 3 C, and to O of the surface; its own record has a doubt; its sort is unchecked against measurements", "r²SCAN": 106.5, "HSE06": 106.56, "PBEsol": 106.43}, {"member": "bare β-Ga₂O₃(010)", "note": "2p3/2 of Si in C3H9Si, bonded to 3 C, and to O of the surface; its sort is unchecked against measurements", "r²SCAN": 106.55, "HSE06": 106.58, "PBEsol": 106.52}, {"member": "bare monoclinic ZrO₂(-111)", "note": "2p3/2 of Si in C3H9Si, bonded to 3 C, and to O of the surface; its sort is unchecked against measurements", "r²SCAN": 105.99, "HSE06": 106.05, "PBEsol": 105.94}, {"member": "bare hexagonal La₂O₃(0001)", "note": "2p3/2 of Si in C3H9Si, bonded to 3 C, and to O of the surface; its own record has a doubt; its sort is unchecked against measurements. Its energy was slow to settle, as La₂O₃'s is without a hole too.", "r²SCAN": 105.43, "HSE06": 105.49, "PBEsol": 105.36}], "agreement": {"margin": 0.1, "all methods": {"on_each_member's_sign": {"agree": 5, "disagree": 0}, "on_each_pair's_order": {"agree": 9, "disagree": 0, "too_close_to_tell": 1}}, "HSE06 against r²SCAN": {"on_each_member's_sign": {"agree": 5, "disagree": 0}, "on_each_pair's_order": {"agree": 9, "disagree": 0, "too_close_to_tell": 1}, "mean_difference": 0.05, "mean_absolute_difference_as_percent_of_the_mean_size": 0.0, "mean_absolute_difference_in_changes_between_members_as_percent_of_their_mean_size": 2.4}, "PBEsol against r²SCAN": {"on_each_member's_sign": {"agree": 5, "disagree": 0}, "on_each_pair's_order": {"agree": 9, "disagree": 0, "too_close_to_tell": 1}, "mean_difference": -0.062, "mean_absolute_difference_as_percent_of_the_mean_size": 0.1, "mean_absolute_difference_in_changes_between_members_as_percent_of_their_mean_size": 4.1}}}, {"quantity": "shift from free SiHMe3's Si bonded to H and 3 C, in eV", "methods_and_checks": ["Plane-wave PAW DFT in VASP 6.6.1, as the difference of total energies with and without a core hole, corrected on a surface for the hole's periodic images. Each functional takes the same structure, which r²SCAN+rVV10 in our DFT code relaxed, mostly from a learned potential's proposal. Each element's binding energies are tied to one measured line, so the functionals' agreement on their size shows little, and it's their changes between members that test them. The runs have a frozen core, and on our test molecules r²SCAN's 2p shifts of Al, Si, P and S were on average 6 to 7% larger than all-electron PySCF's, by up to 0.6 eV, and some metals' were off by as large a share or more. A small shift whose initial- and final-state parts nearly cancel can be off by a larger one. A member with unlike atoms of an element gives the sort that its note names. Unless the quantity names an element, that atom can be of another element from one member to the next, as the one that binds comes first. Outside metals each face has its own zero, its vacuum level, so a change of binding energy between faces includes that of their potentials, and spectra wouldn't show it as it stands. Members can differ in their site and coverage, and their own records have the known errors."], "members": [{"member": "bare α-Al₂O₃(0001)", "note": "2p3/2 of Si in C2H7Si, bonded to H and 2 C, and to O of the surface; counted from free SiHMe3's Si bonded to H and 3 C; its sort is unchecked against measurements", "r²SCAN": 0.87, "HSE06": 0.89, "PBEsol": 0.75}, {"member": "bare Cu₂O(111)", "note": "2p3/2 of Si in C3H9Si, bonded to 3 C, and to O of the surface; counted from free SiHMe3's Si bonded to H and 3 C; its own record has a doubt; its sort is unchecked against measurements", "r²SCAN": 0.53, "HSE06": 0.57, "PBEsol": 0.44}, {"member": "bare β-Ga₂O₃(010)", "note": "2p3/2 of Si in C3H9Si, bonded to 3 C, and to O of the surface; counted from free SiHMe3's Si bonded to H and 3 C; its sort is unchecked against measurements", "r²SCAN": 0.59, "HSE06": 0.6, "PBEsol": 0.52}, {"member": "bare monoclinic ZrO₂(-111)", "note": "2p3/2 of Si in C3H9Si, bonded to 3 C, and to O of the surface; counted from free SiHMe3's Si bonded to H and 3 C; its sort is unchecked against measurements", "r²SCAN": 0.02, "HSE06": 0.06, "PBEsol": -0.05}, {"member": "bare hexagonal La₂O₃(0001)", "note": "2p3/2 of Si in C3H9Si, bonded to 3 C, and to O of the surface; counted from free SiHMe3's Si bonded to H and 3 C; its own record has a doubt; its sort is unchecked against measurements. Its energy was slow to settle, as La₂O₃'s is without a hole too.", "r²SCAN": -0.54, "HSE06": -0.5, "PBEsol": -0.63}], "agreement": {"margin": 0.1, "all methods": {"on_each_member's_sign": {"agree": 4, "disagree": 0, "too_close_to_tell": 1}, "on_each_pair's_order": {"agree": 9, "disagree": 0, "too_close_to_tell": 1}}, "HSE06 against r²SCAN": {"on_each_member's_sign": {"agree": 4, "disagree": 0, "too_close_to_tell": 1}, "on_each_pair's_order": {"agree": 9, "disagree": 0, "too_close_to_tell": 1}, "mean_difference": 0.03, "mean_absolute_difference_as_percent_of_the_mean_size": 5.9, "mean_absolute_difference_in_changes_between_members_as_percent_of_their_mean_size": 2.4}, "PBEsol against r²SCAN": {"on_each_member's_sign": {"agree": 4, "disagree": 0, "too_close_to_tell": 1}, "on_each_pair's_order": {"agree": 9, "disagree": 0, "too_close_to_tell": 1}, "mean_difference": -0.088, "mean_absolute_difference_as_percent_of_the_mean_size": 17.3, "mean_absolute_difference_in_changes_between_members_as_percent_of_their_mean_size": 3.5}}}, {"quantity": "C 1s binding energy from the clean face's vacuum level, in eV", "methods_and_checks": ["Plane-wave PAW DFT in VASP 6.6.1, as the difference of total energies with and without a core hole, corrected on a surface for the hole's periodic images. Each functional takes the same structure, which r²SCAN+rVV10 in our DFT code relaxed, mostly from a learned potential's proposal. Each element's binding energies are tied to one measured line, so the functionals' agreement on their size shows little, and it's their changes between members that test them. The runs have a frozen core, and on our test molecules r²SCAN's 2p shifts of Al, Si, P and S were on average 6 to 7% larger than all-electron PySCF's, by up to 0.6 eV, and some metals' were off by as large a share or more. A small shift whose initial- and final-state parts nearly cancel can be off by a larger one. A member with unlike atoms of an element gives the sort that its note names. Unless the quantity names an element, that atom can be of another element from one member to the next, as the one that binds comes first. Outside metals each face has its own zero, its vacuum level, so a change of binding energy between faces includes that of their potentials, and spectra wouldn't show it as it stands. Members can differ in their site and coverage, and their own records have the known errors."], "members": [{"member": "bare α-Al₂O₃(0001)", "note": "1s of C in CH3, bonded to 3 H, and to Al of the surface; its sort is unchecked against measurements", "r²SCAN": 288.12, "HSE06": 288.14, "PBEsol": 288.24}, {"member": "bare Cu₂O(111)", "note": "1s of C in C3H9Si, bonded to 3 H and Si; its own record has a doubt; its sort is unchecked against measurements", "r²SCAN": 289.46, "HSE06": 289.54, "PBEsol": 289.46}, {"member": "bare β-Ga₂O₃(010)", "note": "1s of C in C3H9Si, bonded to 3 H and Si; its sort is unchecked against measurements", "r²SCAN": 289.76, "HSE06": 289.79, "PBEsol": 289.79}, {"member": "bare monoclinic ZrO₂(-111)", "note": "1s of C in C3H9Si, bonded to 3 H and Si; its sort is unchecked against measurements", "r²SCAN": 289.23, "HSE06": 289.29, "PBEsol": 289.24}, {"member": "bare hexagonal La₂O₃(0001)", "note": "1s of C in C3H9Si, bonded to 3 H and Si; its own record has a doubt; its sort is unchecked against measurements. Its energy was slow to settle, as La₂O₃'s is without a hole too.", "r²SCAN": 288.92, "HSE06": 288.98, "PBEsol": 288.91}], "agreement": {"margin": 0.1, "all methods": {"on_each_member's_sign": {"agree": 5, "disagree": 0}, "on_each_pair's_order": {"agree": 10, "disagree": 0}}, "HSE06 against r²SCAN": {"on_each_member's_sign": {"agree": 5, "disagree": 0}, "on_each_pair's_order": {"agree": 10, "disagree": 0}, "mean_difference": 0.05, "mean_absolute_difference_as_percent_of_the_mean_size": 0.0, "mean_absolute_difference_in_changes_between_members_as_percent_of_their_mean_size": 3.9}, "PBEsol against r²SCAN": {"on_each_member's_sign": {"agree": 5, "disagree": 0}, "on_each_pair's_order": {"agree": 10, "disagree": 0}, "mean_difference": 0.03, "mean_absolute_difference_as_percent_of_the_mean_size": 0.0, "mean_absolute_difference_in_changes_between_members_as_percent_of_their_mean_size": 7.6}}}, {"quantity": "shift from free SiHMe3's C bonded to 3 H and Si, in eV", "methods_and_checks": ["Plane-wave PAW DFT in VASP 6.6.1, as the difference of total energies with and without a core hole, corrected on a surface for the hole's periodic images. Each functional takes the same structure, which r²SCAN+rVV10 in our DFT code relaxed, mostly from a learned potential's proposal. Each element's binding energies are tied to one measured line, so the functionals' agreement on their size shows little, and it's their changes between members that test them. The runs have a frozen core, and on our test molecules r²SCAN's 2p shifts of Al, Si, P and S were on average 6 to 7% larger than all-electron PySCF's, by up to 0.6 eV, and some metals' were off by as large a share or more. A small shift whose initial- and final-state parts nearly cancel can be off by a larger one. A member with unlike atoms of an element gives the sort that its note names. Unless the quantity names an element, that atom can be of another element from one member to the next, as the one that binds comes first. Outside metals each face has its own zero, its vacuum level, so a change of binding energy between faces includes that of their potentials, and spectra wouldn't show it as it stands. Members can differ in their site and coverage, and their own records have the known errors."], "members": [{"member": "bare α-Al₂O₃(0001)", "note": "1s of C in CH3, bonded to 3 H, and to Al of the surface; counted from free SiHMe3's C bonded to 3 H and Si; its sort is unchecked against measurements", "r²SCAN": -1.81, "HSE06": -1.8, "PBEsol": -1.75}, {"member": "bare Cu₂O(111)", "note": "1s of C in C3H9Si, bonded to 3 H and Si; counted from free SiHMe3's C bonded to 3 H and Si; its own record has a doubt; its sort is unchecked against measurements", "r²SCAN": -0.46, "HSE06": -0.4, "PBEsol": -0.53}, {"member": "bare β-Ga₂O₃(010)", "note": "1s of C in C3H9Si, bonded to 3 H and Si; counted from free SiHMe3's C bonded to 3 H and Si; its sort is unchecked against measurements", "r²SCAN": -0.16, "HSE06": -0.15, "PBEsol": -0.19}, {"member": "bare monoclinic ZrO₂(-111)", "note": "1s of C in C3H9Si, bonded to 3 H and Si; counted from free SiHMe3's C bonded to 3 H and Si; its sort is unchecked against measurements", "r²SCAN": -0.69, "HSE06": -0.64, "PBEsol": -0.75}, {"member": "bare hexagonal La₂O₃(0001)", "note": "1s of C in C3H9Si, bonded to 3 H and Si; counted from free SiHMe3's C bonded to 3 H and Si; its own record has a doubt; its sort is unchecked against measurements. Its energy was slow to settle, as La₂O₃'s is without a hole too.", "r²SCAN": -1.0, "HSE06": -0.96, "PBEsol": -1.08}], "agreement": {"margin": 0.1, "all methods": {"on_each_member's_sign": {"agree": 5, "disagree": 0}, "on_each_pair's_order": {"agree": 10, "disagree": 0}}, "HSE06 against r²SCAN": {"on_each_member's_sign": {"agree": 5, "disagree": 0}, "on_each_pair's_order": {"agree": 10, "disagree": 0}, "mean_difference": 0.034, "mean_absolute_difference_as_percent_of_the_mean_size": 4.1, "mean_absolute_difference_in_changes_between_members_as_percent_of_their_mean_size": 3.6}, "PBEsol against r²SCAN": {"on_each_member's_sign": {"agree": 5, "disagree": 0}, "on_each_pair's_order": {"agree": 10, "disagree": 0}, "mean_difference": -0.036, "mean_absolute_difference_as_percent_of_the_mean_size": 7.3, "mean_absolute_difference_in_changes_between_members_as_percent_of_their_mean_size": 8.3}}}, {"quantity": "shift from the substrate's own line, of a surface atom that the species has changed, in eV", "methods_and_checks": ["Plane-wave PAW DFT in VASP 6.6.1, as the difference of total energies with and without a core hole, corrected on a surface for the hole's periodic images. Each functional takes the same structure, which r²SCAN+rVV10 in our DFT code relaxed, mostly from a learned potential's proposal. Each element's binding energies are tied to one measured line, so the functionals' agreement on their size shows little, and it's their changes between members that test them. The runs have a frozen core, and on our test molecules r²SCAN's 2p shifts of Al, Si, P and S were on average 6 to 7% larger than all-electron PySCF's, by up to 0.6 eV, and some metals' were off by as large a share or more. A small shift whose initial- and final-state parts nearly cancel can be off by a larger one. A member with unlike atoms of an element gives the sort that its note names. Unless the quantity names an element, that atom can be of another element from one member to the next, as the one that binds comes first. Outside metals each face has its own zero, its vacuum level, so a change of binding energy between faces includes that of their potentials, and spectra wouldn't show it as it stands. Members can differ in their site and coverage, and their own records have the known errors."], "members": [{"member": "bare α-Al₂O₃(0001)", "note": "1s of surface O bonded to 2 Al, and to Si of the species; its sort is unchecked against measurements", "r²SCAN": 1.48, "HSE06": 1.49, "PBEsol": 1.39}, {"member": "bare Cu₂O(111)", "note": "1s of surface O bonded to H and Cu, and to Si of the species; its own record has a doubt; its sort is unchecked against measurements", "r²SCAN": 2.2, "HSE06": 2.24, "PBEsol": 1.91}, {"member": "bare β-Ga₂O₃(010)", "note": "1s of surface O bonded to 2 Ga, and to Si of the species; its sort is unchecked against measurements", "r²SCAN": 1.05, "HSE06": 1.07, "PBEsol": 1.03}, {"member": "bare monoclinic ZrO₂(-111)", "note": "1s of surface O bonded to 2 Zr, and to Si of the species; its sort is unchecked against measurements", "r²SCAN": 0.91, "HSE06": 0.9, "PBEsol": 0.81}, {"member": "bare hexagonal La₂O₃(0001)", "note": "1s of surface O bonded to 3 La, and to Si of the species; its own record has a doubt; its sort is unchecked against measurements. Its energy was slow to settle, as La₂O₃'s is without a hole too.", "r²SCAN": 1.96, "HSE06": 2.02, "PBEsol": 1.78}], "agreement": {"margin": 0.1, "all methods": {"on_each_member's_sign": {"agree": 5, "disagree": 0}, "on_each_pair's_order": {"agree": 10, "disagree": 0}}, "HSE06 against r²SCAN": {"on_each_member's_sign": {"agree": 5, "disagree": 0}, "on_each_pair's_order": {"agree": 10, "disagree": 0}, "mean_difference": 0.024, "mean_absolute_difference_as_percent_of_the_mean_size": 1.8, "mean_absolute_difference_in_changes_between_members_as_percent_of_their_mean_size": 4.9}, "PBEsol against r²SCAN": {"on_each_member's_sign": {"agree": 5, "disagree": 0}, "on_each_pair's_order": {"agree": 10, "disagree": 0}, "mean_difference": -0.136, "mean_absolute_difference_as_percent_of_the_mean_size": 8.9, "mean_absolute_difference_in_changes_between_members_as_percent_of_their_mean_size": 18.1}}}]}